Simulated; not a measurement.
{"material": "amorphous SiO₂/largely crystalline HfO₂ with an oxide layer of 75% Al and 25% La", "family": "dipole layers between amorphous silica and largely crystalline hafnia", "design": {"dopant": "Al", "codopant": "La", "share": 25}, "added_cations_1e14_per_cm2": {"Al": 5.44, "La": 1.81}, "method": "Learned potentials made this structure. NEP89 quenched the two films, and PET-MAD relaxed them, and then, with every mass set to 25 u, melted the middle of the stack at 5000 K, held it at 3200 K for 4.5 ps, cooled it to 1400 K in 9 ps and then to 100 K, and relaxed it. r²SCAN at 500 eV (PAW, Γ point, dipole correction) then relaxed it for up to 12 steps, towards 0.12 eV/Å. Atoms tagged 0 stayed where the potentials put them, and those tagged 2 moved as one body. The undoped stacks' and crystalline oxides' values were calculated beforehand in the DFT code, with the same PAW files. A threshold shift is the vacuum step of a blank, which is the same stack with a layer of HfO₂, less this stack's.", "check_against_measurements": "This method missed its check: for six elements, differences between mean shifts were 0.32 V off, where 0.25 was allowed and predicting no change gives 0.44. That supports a large change's direction, and not its size. The other quantities are unchecked. Measured with Al alone, in other stacks: +40 mV for each 10¹⁴/cm² (Suarez-Segovia et al., IEEE Electron Device Letters), and +0.12 V for 0.56 nm of its oxide (Zheng et al., IEEE Transactions on Electron Devices, 2022).", "limits": "There is no silicon channel, gate metal or fixed charge, and the layer was put at the interface by hand. The potentials have no explicit long-range electrostatics. PET-MAD's energies favour large dipoles more than r²SCAN's do, so it probably exaggerates differences between layers. The slab's free faces can set its gap. The melt's height is fixed by an assumed volume for each oxide, which the added thickness mostly repeats.", "note": "This is one small glass. Its step scatters from glass to glass by 0.6 to 1.2 V, depending on the layer, so only the mean of many is a prediction. A state's shares are as the DFT code divides it among the atoms, and another division would give other shares.", "zero_of_the_shifts": "The blank only adds HfO₂ to HfO₂, which should shift nothing, yet its vacuum step lies 0.26 ± 0.05 V from that of the stack with no layer, for an unknown cause. So the zero of these shifts is unsure by about that much, and those from the blank were mostly more negative than the measured ones. This layer's mean shift is negative from the blank and positive from the stack with no layer, so the calculation doesn't show which way it moves a threshold.", "threshold_shift_of_all_cells_V": {"mean": -0.22, "standard_error": 0.081, "cells": 126, "mean_from_the_stack_with_no_layer": 0.052}, "r2SCAN": {"vacuum_step_hafnia_less_silica_eV": -1.344, "slab_gap_eV": 4.519, "highest_filled_state_shares": {"O": 0.95, "Si": 0.0, "Hf": 0.05, "Al": 0.0, "La": 0.0}, "lowest_empty_state_shares": {"O": 0.39, "Si": 0.0, "Hf": 0.61, "Al": 0.0, "La": 0.0}, "threshold_shift_V": -0.022, "largest_force_left_eV_per_angstrom": 0.09, "dopants": {"Al": {"effective_coordination_number": 4.15, "oxygen_bond_angstrom": 1.788, "share_of_its_oxygens_on_Si": 0.57, "share_of_its_oxygens_on_Hf": 0.43}, "La": {"effective_coordination_number": 4.45, "oxygen_bond_angstrom": 2.405, "share_of_its_oxygens_on_Si": 0.3, "share_of_its_oxygens_on_Hf": 0.7}}, "Si_O_Si_bridges": 42, "oxygens_on_one_Si": 12, "O_O_bonds": 0}, "structure_from_the_learned_potentials": {"cell_angstrom": [10.5, 10.5, 29.0], "elements": "O O O O O Si Si O Si Si Si Si O O O O O O Si O O O Si O Si Si O Si Si O O O O O O Si O O O O Si O O O O Si Si Si O O O Si Si Si O O O O O O O Si O O O Si O O Si Si O O Hf O O O Hf Hf O O O O Hf O O Hf O O Hf O Hf O O O Hf O O O O O Hf Hf O O O O O O O Hf O O O O O O O Hf Hf Hf Hf O O O O O Hf O O Hf Hf O O Hf Hf O O Hf Hf O Hf Hf O O O Al Al Al O Al O Al Al O La O O O O O O O O La", "tags": "00011101110100101100001110110011101000110001010010101100001001111000111112211211212111211122221112222112222221121112112221112222221211211211122111111111111111111111", "positions_angstrom": [[0.65, 7.372, 8.79], [7.923, 1.244, 9.019], [8.606, 9.774, 6.006], [1.057, 3.397, 15.467], [4.0, 9.639, 11.983], [7.8, 4.054, 9.515], [7.054, 9.508, 6.448], [6.272, 3.545, 9.941], [8.65, 1.74, 10.465], [5.964, 4.726, 11.059], [3.577, 5.791, 7.381], [3.888, 8.787, 13.365], [9.646, 9.429, 8.314], [1.666, 3.479, 5.454], [9.145, 7.912, 10.435], [0.365, 2.667, 7.552], [8.133, 3.738, 14.077], [2.0, 6.052, 11.282], [6.63, 6.561, 7.184], [2.725, 1.775, 7.075], [2.504, 6.864, 6.782], [7.392, 6.573, 8.628], [2.277, 4.054, 14.606], [1.93, 1.177, 11.576], [2.983, 2.38, 11.95], [6.426, 0.661, 8.756], [5.565, 0.329, 10.073], [6.529, 4.091, 14.09], [10.016, 9.482, 6.745], [9.395, 3.806, 5.681], [10.014, 0.957, 10.672], [9.015, 3.324, 10.266], [5.427, 8.294, 13.825], [0.58, 0.2, 6.562], [6.641, 7.8, 11.517], [1.262, 1.297, 7.565], [8.175, 3.65, 7.994], [7.003, 2.709, 5.755], [7.836, 1.725, 11.844], [4.635, 5.544, 10.693], [0.353, 3.848, 6.405], [1.536, 0.612, 8.994], [5.041, 6.431, 7.472], [3.519, 4.592, 15.489], [3.737, 4.37, 6.635], [6.768, 8.663, 12.861], [5.783, 1.675, 6.064], [3.136, 2.977, 6.07], [6.028, 2.474, 14.099], [4.432, 2.27, 5.337], [3.545, 9.661, 14.698], [7.929, 3.869, 6.408], [3.054, 5.176, 10.409], [0.999, 0.4, 10.491], [6.676, 9.743, 8.021], [6.801, 7.912, 6.279], [5.627, 1.62, 7.698], [6.175, 0.134, 5.622], [6.405, 10.251, 12.536], [0.434, 5.36, 7.022], [0.163, 8.031, 6.329], [10.302, 8.517, 9.544], [0.836, 9.296, 10.566], [2.692, 2.899, 13.466], [2.977, 7.51, 13.147], [0.928, 6.899, 7.235], [2.892, 5.455, 8.812], [7.207, 5.324, 6.297], [5.141, 0.263, 11.621], [1.675, 6.61, 12.806], [2.888, 3.598, 10.865], [0.361, 7.491, 13.093], [7.955, 10.2, 16.057], [1.538, 0.062, 21.65], [10.282, 8.167, 23.66], [8.109, 1.004, 17.731], [6.844, 7.783, 18.092], [3.285, 1.478, 22.134], [8.581, 1.003, 14.715], [10.22, 1.11, 20.027], [6.786, 0.108, 23.605], [1.646, 1.02, 17.822], [10.283, 6.727, 22.137], [6.771, 9.206, 19.58], [6.311, 2.85, 16.569], [8.655, 5.409, 19.512], [5.034, 7.841, 21.846], [1.708, 8.941, 17.02], [1.394, 10.478, 19.531], [4.915, 8.842, 17.813], [5.034, 9.314, 23.235], [8.545, 5.313, 21.651], [3.284, 0.109, 23.606], [8.531, 7.839, 21.849], [3.295, 2.228, 18.133], [3.055, 9.128, 19.475], [4.463, 1.704, 11.944], [6.78, 8.167, 23.663], [5.034, 2.592, 21.843], [6.786, 5.357, 23.606], [5.035, 4.064, 23.234], [1.353, 5.296, 19.39], [10.445, 9.163, 19.156], [10.287, 5.358, 23.61], [3.285, 5.359, 23.608], [3.285, 8.169, 23.661], [8.546, 0.061, 21.651], [1.537, 5.311, 21.651], [10.287, 0.107, 23.608], [10.304, 8.034, 17.306], [10.287, 6.477, 20.114], [8.535, 2.59, 21.848], [3.334, 6.291, 19.709], [1.332, 6.602, 17.864], [8.525, 6.557, 17.88], [1.534, 7.84, 21.85], [4.006, 7.385, 16.009], [3.091, 7.769, 17.891], [3.283, 6.729, 22.136], [6.782, 6.728, 22.137], [1.535, 9.314, 23.236], [8.509, 9.066, 17.777], [7.143, 4.096, 19.316], [3.235, 1.186, 19.983], [5.039, 0.065, 21.65], [10.286, 2.917, 23.658], [8.535, 9.313, 23.236], [6.783, 2.918, 23.659], [1.537, 2.59, 21.846], [1.537, 4.063, 23.235], [8.579, 10.41, 19.452], [3.287, 2.918, 23.66], [6.756, 6.552, 19.957], [5.196, 5.209, 19.512], [6.784, 1.48, 22.135], [10.07, 4.391, 18.537], [9.931, 9.265, 15.597], [8.538, 4.063, 23.235], [4.909, 10.13, 19.543], [6.923, 1.197, 20.08], [6.61, 2.382, 18.427], [10.286, 1.476, 22.134], [5.036, 5.314, 21.649], [2.234, 3.801, 18.564], [6.162, 5.257, 15.1], [5.323, 1.756, 15.626], [4.742, 5.758, 15.982], [7.778, 1.976, 13.556], [8.131, 8.503, 13.695], [5.112, 8.915, 15.757], [5.942, 0.091, 15.622], [9.697, 7.939, 14.321], [7.648, 7.144, 10.263], [7.502, 5.362, 10.672], [9.656, 4.529, 16.106], [4.793, 3.389, 18.957], [1.633, 5.301, 13.768], [6.791, 8.346, 16.151], [5.957, 4.501, 12.62], [5.353, 6.066, 17.699], [3.603, 1.767, 16.105], [5.071, 0.993, 18.162], [9.919, 6.722, 15.622], [1.688, 0.452, 15.616]]}, "structure_after_r2SCAN": {"cell_angstrom": [10.5, 10.5, 29.0], "elements": "O O O O O Si Si O Si Si Si Si O O O O O O Si O O O Si O Si Si O Si Si O O O O O O Si O O O O Si O O O O Si Si Si O O O Si Si Si O O O O O O O Si O O O Si O O Si Si O O Hf O O O Hf Hf O O O O Hf O O Hf O O Hf O Hf O O O Hf O O O O O Hf Hf O O O O O O O Hf O O O O O O O Hf Hf Hf Hf O O O O O Hf O O Hf Hf O O Hf Hf O O Hf Hf O Hf Hf O O O Al Al Al O Al O Al Al O La O O O O O O O O La", "tags": "00011101110100101100001110110011101000110001010010101100001001111000111112211211212111211122221112222112222221121112112221112222221211211211122111111111111111111111", "positions_angstrom": [[0.65, 7.372, 8.79], [7.923, 1.244, 9.019], [8.606, 9.774, 6.006], [0.925, 2.992, 15.211], [3.964, 9.437, 11.853], [7.772, 3.99, 9.512], [7.054, 9.508, 6.448], [6.232, 3.478, 9.859], [8.643, 1.681, 10.455], [5.915, 4.608, 11.018], [3.577, 5.791, 7.381], [3.795, 8.522, 13.19], [9.646, 9.429, 8.314], [1.666, 3.479, 5.454], [9.114, 7.876, 10.424], [0.365, 2.667, 7.552], [8.039, 3.326, 14.01], [1.865, 5.713, 11.225], [6.63, 6.561, 7.184], [2.725, 1.775, 7.075], [2.504, 6.864, 6.782], [7.392, 6.573, 8.628], [2.157, 3.782, 14.504], [1.908, 1.05, 11.585], [2.99, 2.245, 11.83], [6.426, 0.661, 8.756], [5.573, 0.225, 10.04], [6.439, 3.686, 13.99], [10.016, 9.482, 6.745], [9.395, 3.806, 5.681], [10.021, 0.937, 10.65], [8.966, 3.277, 10.309], [5.317, 8.004, 13.656], [0.58, 0.2, 6.562], [6.558, 7.708, 11.408], [1.262, 1.297, 7.565], [8.175, 3.65, 7.994], [7.003, 2.709, 5.755], [7.771, 1.526, 11.766], [4.57, 5.434, 10.747], [0.353, 3.848, 6.405], [1.536, 0.612, 8.994], [5.041, 6.431, 7.472], [3.338, 4.226, 15.504], [3.737, 4.37, 6.635], [6.666, 8.488, 12.787], [5.783, 1.675, 6.064], [3.136, 2.977, 6.07], [5.926, 2.085, 13.965], [4.432, 2.27, 5.337], [3.427, 9.324, 14.552], [7.929, 3.869, 6.408], [3.026, 5.002, 10.358], [0.983, 0.343, 10.469], [6.676, 9.743, 8.021], [6.801, 7.912, 6.279], [5.627, 1.62, 7.698], [6.175, 0.134, 5.622], [6.33, 10.093, 12.536], [0.434, 5.36, 7.022], [0.163, 8.031, 6.329], [10.268, 8.489, 9.536], [0.804, 9.251, 10.558], [2.74, 2.845, 13.294], [2.848, 7.286, 12.931], [0.928, 6.899, 7.235], [2.892, 5.455, 8.812], [7.207, 5.324, 6.297], [5.097, 0.09, 11.56], [1.558, 6.333, 12.71], [2.932, 3.388, 10.666], [0.22, 7.194, 12.906], [7.87, 9.682, 15.849], [1.419, -0.598, 21.42], [10.163, 7.507, 23.43], [8.017, 0.423, 17.55], [6.755, 7.202, 17.85], [3.166, 0.819, 21.903], [8.496, 0.58, 14.602], [10.119, 0.483, 19.8], [6.667, -0.551, 23.375], [1.531, 0.483, 17.618], [10.164, 6.067, 21.906], [6.686, 8.589, 19.338], [6.262, 2.357, 16.407], [8.529, 4.806, 19.28], [4.914, 7.182, 21.616], [1.636, 8.426, 16.87], [1.317, 9.866, 19.3], [4.806, 8.361, 17.581], [4.915, 8.655, 23.005], [8.426, 4.653, 21.421], [3.165, -0.55, 23.376], [8.412, 7.179, 21.619], [3.184, 1.686, 17.935], [2.987, 8.532, 19.283], [4.432, 1.523, 11.868], [6.661, 7.508, 23.433], [4.915, 1.933, 21.613], [6.667, 4.698, 23.375], [4.915, 3.405, 23.004], [1.231, 4.731, 19.166], [10.348, 8.558, 18.965], [10.168, 4.698, 23.38], [3.165, 4.7, 23.378], [3.166, 7.509, 23.431], [8.426, -0.598, 21.421], [1.418, 4.652, 21.421], [10.167, -0.553, 23.378], [10.275, 7.525, 17.091], [10.15, 5.877, 19.883], [8.416, 1.93, 21.618], [3.202, 5.698, 19.518], [1.231, 6.05, 17.635], [8.366, 5.921, 17.624], [1.415, 7.18, 21.62], [3.899, 6.974, 15.77], [3.022, 7.208, 17.706], [3.164, 6.07, 21.905], [6.663, 6.069, 21.906], [1.416, 8.655, 23.006], [8.443, 8.472, 17.531], [7.014, 3.501, 19.148], [3.133, 0.584, 19.754], [4.92, -0.594, 21.42], [10.167, 2.258, 23.428], [8.416, 8.654, 23.005], [6.664, 2.259, 23.429], [1.418, 1.93, 21.616], [1.418, 3.404, 23.005], [8.493, 9.789, 19.23], [3.168, 2.258, 23.43], [6.647, 5.953, 19.732], [5.071, 4.637, 19.308], [6.664, 0.82, 21.905], [9.948, 3.813, 18.3], [9.928, 8.874, 15.422], [8.419, 3.404, 23.005], [4.847, 9.588, 19.304], [6.757, 0.54, 19.85], [6.512, 1.803, 18.238], [10.167, 0.817, 21.904], [4.916, 4.655, 21.419], [2.101, 3.22, 18.396], [6.036, 4.829, 15.006], [5.232, 1.299, 15.468], [4.611, 5.356, 15.82], [7.67, 1.567, 13.483], [8.017, 8.293, 13.643], [5.005, 8.484, 15.618], [5.866, -0.363, 15.444], [9.59, 7.6, 14.154], [7.64, 7.073, 10.245], [7.442, 5.291, 10.654], [9.517, 4.108, 15.905], [4.686, 2.83, 18.736], [1.536, 5.115, 13.779], [6.668, 7.84, 15.943], [5.935, 4.19, 12.533], [5.142, 5.624, 17.537], [3.505, 1.356, 15.907], [4.963, 0.456, 17.914], [9.748, 6.343, 15.398], [1.543, -0.004, 15.427]]}, "run_times": ["melt and quench of 2 cells with the learned potential PET-MAD, 64 runs (164 atoms): 3,128 to 5,920 s each on 4 vCPUs (AMD EPYC).", "r²SCAN relaxation, 128 runs (164 atoms): 128 to 1,549 s each on 16 vCPUs (AMD EPYC, Intel Xeon).", "HSE06 single point, 4 runs (164 atoms): 584 to 747 s each on 16 vCPUs (Intel Xeon)."]}